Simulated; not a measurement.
{"formula": "Ni2MnGe", "space_group": "P4/mmm", "property": "plasma frequency and Fermi velocity", "method": {"name": "r²SCAN", "program": "The DFT code and BoltzTraP2 26.3.1", "known_error": "In our tests on 28 metals, its plasma frequencies missed the measured ones by 13% in the median and were mostly too high, most of all in the magnets Fe and FeSn, at 1.7 and 2.6 times the measured."}, "notes": ["BoltzTraP2 interpolated the bands from 3385 irreducible k-points. The sums over the Fermi surface are at 300 K, without spin–orbit coupling, averaged over magnetic domains. The plasma frequency is Drude's, unscreened. All electrons are taken to have one mean free path λ, which isn't calculated. Correlations that make electrons heavier are left out.", "These are the figures of the magnetic order that is given, and can change much with that order.", "The remaining notes are on the crystal's structure and ground state.", "r²SCAN can give a metal moments that are too large, or that the real one lacks, and can choose the wrong order."], "caution": "The crystal's structure or ground state is in some doubt; see the notes after the results.", "structure": {"cell": {"a": 3.769, "c": 3.408}, "sites": [["Ni", "2e", 0, 0.5, 0.5], ["Mn", "1a", 0, 0, 0], ["Ge", "1c", 0.5, 0.5, 0]], "relaxed_in": "r²SCAN", "starting_structure": "a calculated one from the Alexandria database"}, "values": {"plasma_frequency_eV": 3.66, "rms_fermi_velocity_1e5_m_per_s": 3.77, "resistivity_times_mean_free_path_1e-16_ohm_m2": 15.5, "lowest_plasma_frequency_eV": 2.62, "highest_plasma_frequency_eV": 5.13, "resistivity_times_mean_free_path_along_best_axis_1e-16_ohm_m2": 8.53, "resistivity_times_mean_free_path_along_worst_axis_1e-16_ohm_m2": 26.0}, "ground_state": {"method": "r²SCAN", "program": "dft", "energy_above_hull_meV_per_atom": 50, "magnetic_order": "antiferromagnetic", "kind_of_order_is_decided_in_this_method": false}, "notes_on_the_results": {"notes": ["The plasma frequency is 2.62 eV in the ab plane and 5.13 along c, with a root mean square of 3.66. On their own k-mesh, these sums have 0.44 states per eV and atom at the Fermi level.", "The resistivity times λ is 26.0 × 10⁻¹⁶ Ω m² in the ab plane and 8.53 along c, with a harmonic mean of 15.5.", "The remaining notes are on the crystal's structure and ground state.", "Another structure of this formula, one from the Materials Project in space group Fm-3m, lies 26 meV per atom below the crystal.", "The magnetic order is undecided, since the lowest states are too close to rank with confidence."]}, "run_times": {"this_property": ["r²SCAN single point with band energies, 22 runs (16 atoms, 1,280 k-points, spin-polarised): from 72 s (bands at 85 k-points) to 3.3 min (bands at 339 k-points) on 16 vCPUs, summing to 40 min.", "BoltzTraP2, band interpolation and Boltzmann transport, 4 runs (16 atoms, 20 bands): from 5 s (85 irreducible k-points) to 14 s (1,260 irreducible k-points) on 4 vCPUs (AMD EPYC), summing to 33 s.", "BoltzTraP2, band interpolation and Boltzmann transport (16 atoms, 20 bands, 3,385 irreducible k-points): 46 s on 32 vCPUs (AMD EPYC).", "Together these used 11 vCPU-hours."]}}